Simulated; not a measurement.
{"formula": "Cs2KTbCl6", "space_group": "Fm-3m", "property": "dielectric response", "method": {"name": "r²SCAN perturbation theory for the field, and r²SCAN+rVV10 finite displacements for the vibrations, at 0 K", "program": "our DFT code", "known_error": "In our tests against measurements, in r²SCAN, electronic permittivities of main-group and closed-shell compounds were typically 4% too high (65 crystals), but no tested crystal had 4f in the core without being an oxide."}, "notes": ["The indices and the reflectance, at normal incidence, hold well below the gap and above the vibrations, and the polarisability is by Clausius and Mossotti's relation.", "Tensors have x along a and y in the plane of a and b, and a Born tensor is that of the atom at its site's listed position, with a row for each direction of the field.", "The listed frequencies are harmonic, at Γ and transverse, with each degenerate set given once, and a negative one is imaginary. Stability away from Γ wasn't calculated.", "The remaining notes are on the crystal's structure and ground state.", "A real form can lie above another if it is made at high pressure or temperature. DFT can also misrank two forms, as r²SCAN puts rutile above anatase, and hcp Co above bcc.", "Tb is calculated as trivalent, with its 4f electrons held in the core, so their moment and levels are left out. Its PAW file is pslibrary's, regenerated with an added f projector that was set by agreement with VASP.", "The gap in r²SCAN+rVV10 is usually too narrow, but the 4f levels that are left out, above all Pr's and Tb's, can really lie inside a wide gap, and make the real one narrower still."], "caution": "Some of these results are doubtful; see the notes after them.", "values": {"static_permittivity": null, "electronic_permittivity": 2.53, "ionic_permittivity": null, "refractive_index": 1.59, "principal_refractive_indices": [1.592, 1.592, 1.592], "birefringence": 0.0, "reflectance_below_the_gap": 0.052, "electronic_polarisability_Å3_per_formula_unit": 27.6, "static_permittivity_tensor": null, "electronic_permittivity_tensor": [[2.53, 0, 0], [0, 2.53, 0], [0, 0, 2.53]], "born_charges_e": [{"site": "Cs", "mean": 1.29}, {"site": "K", "mean": 1.23}, {"site": "Tb", "mean": 3.41}, {"site": "Cl", "mean": -1.2, "tensor": [[-1.88, 0, 0], [0, -0.87, 0], [0, 0, -0.87]]}], "infrared_active_frequencies_cm-1": [32, 86, 167, 269], "permittivity_that_each_adds": null, "other_optical_frequencies_cm-1": [-43, 30, 52, 108, 252, 299], "highest_polar_longitudinal_frequency_cm-1": 300}, "structure": {"cell": {"a": 11.095}, "sites": [["Cs", "8c", 0.25, 0.25, 0.25], ["K", "4a", 0, 0, 0], ["Tb", "4b", 0.5, 0.5, 0.5], ["Cl", "24e", 0.2635, 0, 0]], "relaxed_in": "r²SCAN+rVV10", "starting_structure": "a calculated one from the Materials Project"}, "ground_state": {"method": "r²SCAN+rVV10", "program": "our DFT code", "energy_above_hull_meV_per_atom": 13, "magnetic_order_without_4f_moments": "none"}, "notes_on_the_results": {"notes": ["The static permittivity is too unsure to count as a result. A vibration at Γ is imaginary, at 43i cm⁻¹, so in r²SCAN+rVV10 the crystal would distort, unless zero-point motion or heat holds it. The ions' response holds only at a minimum. Moving the atoms along the vibration at 43i cm⁻¹ would lower the space group to I4/m, R-3 or C2/m, or further, depending on how its components are combined. As calculated, the static permittivity would be 13.1.", "The lowest optical vibration's kinetic energy is 100% Cl, and the highest one's 100% Cl.", "The structure's symmetry forbids piezoelectricity.", "The remaining notes are on the crystal's structure and ground state.", "Another structure of this formula, one from Alexandria in space group P2_1/c, lies 10 meV per atom below the crystal."]}, "run_times": {"this_property": ["Our DFT code, r²SCAN+rVV10 finite-difference Γ-point phonons with their ground state (10 atoms, 3×3×3 k-mesh): 4.8 min on 16 vCPUs (Intel Xeon).", "Our DFT code, r²SCAN DFPT permittivity and Born charges with their ground state (10 atoms, 3×3×3 k-mesh, 4×4×4 k-mesh for the field's response in a reduced basis, 8×8×8 k-mesh for the sum of the electric susceptibility): 2.8 min on 4 vCPUs (AMD EPYC).", "Together these used 88 vCPU-minutes."]}}